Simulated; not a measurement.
{"formula": "Na4PbO4", "space_group": "P-1", "property": "self-trapping of a carrier as a small polaron", "of": {"carrier": "electron"}, "method": {"name": "r²SCAN supercell at one k-point, searched from several distortions in PBEsol, with the carrier's self-interaction avoided by taking its energy from an orbital of the distorted, neutral cell and its forces from a run with a twentieth of it, and corrected for the cell's size", "program": "VASP 6.6.1, with our DFT code for the permittivities, and pydefect 0.10.1 for the correction", "known_error": "In 34 cases in oxides and halides, of which only three were free holes, it agreed with measurement on whether a carrier traps itself."}, "notes": ["The supercell has 54 atoms, and its images lie 9.8 Å apart. In that cell, at one mean-value k-point, away from Γ, VASP relaxed one starting distortion with PBEsol, and then with r²SCAN the lowest that stayed localised. In r²SCAN, at that k-point, the undistorted cell's lowest empty orbital is 72% on O, 21% on Pb and 7% on Na, counting only what lies within spheres about the atoms, which would miss much of it if it is s-like. The electron's level is the energy of the lowest empty orbital of the distorted, neutral cell.", "A starting distortion around a single atom was calculated for Pb, and for no other element.", "The values leave out spin–orbit coupling.", "The remaining notes are on the crystal's structure and ground state.", "The gap in r²SCAN is typically 20 to 30% too narrow, by our tests."], "caution": "The crystal's structure or ground state is in some doubt; see the notes after the results.", "values": {"trapping_energy_eV": 0.0}, "structure": {"cell": {"a": 5.931, "b": 5.936, "c": 8.965, "alpha": 70.93, "beta": 82.49, "gamma": 68.76}, "sites": [["Na", "2i", 0.2214, 0.1121, 0.2054], ["Na", "2i", 0.2357, 0.9808, 0.5677], ["Na", "2i", 0.2461, 0.564, 0.4086], ["Na", "2i", 0.2518, 0.7481, 0.9949], ["Pb", "2i", 0.225, 0.3389, 0.7709], ["O", "2i", 0.0107, 0.1155, 0.8041], ["O", "2i", 0.0147, 0.685, 0.6225], ["O", "2i", 0.3419, 0.348, 0.9734], ["O", "2i", 0.4915, 0.1996, 0.6146]], "relaxed_in": "r²SCAN", "starting_structure": "a calculated one from the Materials Project"}, "ground_state": {"method": "r²SCAN", "program": "our DFT code", "energy_above_hull_meV_per_atom": 22, "magnetic_order": "none"}, "notes_on_the_results": {"notes": ["A localised electron is only metastable, and costs 0.15 eV more than a free one at the conduction-band bottom. So the trapping energy is given as 0. Its level lies 0.79 eV below that edge, and the distortion costs 0.94 eV.", "24% of its orbital is on one O, with 21% on one Pb and 41% in all on three more O nearby. The first O's bond to Pb, of 2.06 Å, lengthens by 0.14 Å, and its 3 bonds to Na, of 2.30 Å, shorten by between 0.06 and 0.10 Å. The O moves 0.20 Å relative to those neighbours.", "These energies already include pydefect's correction for the cell's small size, mostly for the ions' polarisation beyond it. It lowers the electron's energy by 0.36 eV and deepens its level by 0.73 eV, but those parts depend on the supercell, and only the totals belong to the crystal. The correction uses a high-frequency permittivity of 3.1 to 3.3 by axis, and a static permittivity of 6.7 to 8.5 by axis.", "The remaining notes are on the crystal's structure and ground state.", "Learned potentials relaxed some other structures of this formula and put them higher, and DFT didn't calculate them, so one may still be lower."]}, "run_times": {"this_property": ["Our DFT code, r²SCAN single point (18 atoms, 32 k-points): 19 s on 4 vCPUs (AMD EPYC).", "Our DFT code, r²SCAN DFPT Γ-point phonons, permittivity and Born charges with their ground state (18 atoms, 60 k-points, further k-points of its own for the field's response): 94 s on 16 vCPUs (AMD EPYC).", "pydefect, finite-size charge corrections, 2 runs: 4 to 5 s each on 4 vCPUs (AMD EPYC)."]}}